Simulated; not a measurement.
{"formula": "CaPd2Zn10", "space_group": "Fmmm", "property": "Bader charges", "method": {"name": "r²SCAN, with Bader's analysis of the density", "program": "our DFT code", "known_error": "In our tests on over 100 crystals, our DFT code's and VASP's mean charges of an element differed by 0.01 e in the median, and by about 0.3 e at most, in perchlorates, where our DFT code's match a calculation with all the electrons."}, "notes": ["Sites are numbered by element in the order of the structure's list, and are given only where an element's atoms differ by 0.05 e or more.", "A Bader charge is not an oxidation state: in a salt it's usually smaller, and in an alloy it also counts how the atoms share the space.", "Our own script averages the atoms' charges, and gives any maximum of the density on a bond between two like atoms of a non-metal or metalloid to those atoms.", "Electrons between the atoms, as in an electride, count as an atom's unless the density has a maximum there."], "structure": {"cell": {"a": 5.358, "b": 12.388, "c": 12.326}, "sites": [["Ca", "4a", 0, 0, 0], ["Pd", "8d", 0.25, 0, 0.25], ["Zn", "8e", 0.25, 0.25, 0], ["Zn", "16m", 0, 0.111, 0.3902], ["Zn", "16m", 0, 0.1728, 0.1788]], "relaxed_in": "r²SCAN", "starting_structure": "a calculated one from the Alexandria database"}, "values": {"mean_charges_e": {"Ca": 1.4, "Pd": -0.69, "Zn": 0.0}, "charges_of_unlike_sites_e": {"Zn1": -0.19, "Zn2": 0.02, "Zn3": 0.07}, "mean_basin_volumes_Å3": {"Ca": 13.6, "Pd": 18.4, "Zn": 15.4}}, "ground_state": {"method": "r²SCAN", "program": "our DFT code", "energy_above_hull_meV_per_atom": 64, "magnetic_order": "none"}, "run_times": {"this_property": ["Our DFT code, r²SCAN single point with Bader charges (13 atoms, 500 k-points): 18 s on 16 vCPUs (AMD EPYC)."]}}